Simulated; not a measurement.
{"formula": "KTcF6", "space_group": "Fm-3m", "property": "magnetic ordering temperature, exchange couplings and magnons", "method": {"name": "r²SCAN fit to collinear orders' energies, with a classical Monte Carlo", "program": "The DFT code and UppASD 6.0.2", "known_error": "On insulators in our tests, it came within a quarter of the measured ordering temperature for 8 of 17, and was mostly too high."}, "notes": ["These values belong to the calculated collinear order, which may well not be the real one, and another order would have others.", "The couplings are from the energies of collinear orders, with the relaxed crystal held. 10 runs were made, in cells of up to 32 atoms. The k-meshes have 32 to 64 points. The order's distortion, which is averaged out of the structure, is left out of these runs too. It lowers the calculated order, so the model can understate that order's stability and its ordering temperature.", "The Curie–Weiss temperature is much rougher than an ordering temperature, and can have the wrong sign where couplings compete.", "With the same couplings, quantum spins S would have mean-field and Curie–Weiss temperatures (S + 1)/S times as large as these classical ones.", "The remaining notes are on the crystal's structure and ground state.", "r²SCAN can choose the wrong magnetic order, or give one to a crystal that really has none."], "caution": "Some of these results are doubtful; see the notes after them.", "values": {"curie_temperature_K": null}, "structure": {"cell": {"a": 9.028}, "sites": [["K", "4a", 0, 0, 0], ["Tc", "4b", 0.5, 0.5, 0.5], ["F", "24e", 0.2923, 0, 0]], "relaxed_in": "r²SCAN", "starting_structure": "a calculated one from the Open Quantum Materials Database"}, "ground_state": {"method": "r²SCAN", "program": "dft", "energy_above_hull_meV_per_atom": 25, "magnetic_order": "ferromagnetic", "kind_of_order_is_decided_in_this_method": false}, "notes_on_the_results": {"notes": ["Those differ slightly, which adds to the error of any difference between the runs, and can by itself fail a check.", "The fit is too poor for any of the figures below to be given as a value. Such a misfit comes from couplings of more than two spins, from orbitals that are filled differently in different orders, or from longer couplings than could be fitted.", "They are fitted to E = −Σ J e·e over pairs of unit vectors, so a positive J favours parallel spins. There are 2 couplings, out to 9.0 Å, which take in those of longer bonds. Of the couplings, 1 is too small to tell from none, and taken as none. The fit misses the energies by 24 meV per spin, where those energies span 81 meV per spin. The spins are Tc 2.0 μB, by the orders' net moments.", "The chief couplings in meV, each with the first atom's number of such neighbours: Tc–Tc −2.83 (12 at 6.38 Å).", "All of one atom's couplings add up to: Tc −33.9 meV.", "Cooled in UppASD, the model ends in a spiral or canted state, 23 meV per spin below this order. In that state the Tc–Tc pairs at 6.38 Å that are parallel in this order have a mean cosine of −0.33. The gain is under twice what the fit misses its own energies by, so it doesn't show which state is really lower.", "In a classical Monte Carlo (UppASD) the cooled state orders at 15 K, against 44 K in mean field. That state isn't the collinear order that was calculated. In one direction its order has next to no stiffness, since its layers or chains are hardly coupled or since couplings cancel, and a lone layer or chain of such spins never quite orders. So the Monte Carlo's figure is only an estimate: the temperature at which the order spreads across the finite sample that was simulated, or across one of its layers. Whether and where the real crystal orders would depend on its anisotropy and on quantum fluctuations, which are left out. The Curie–Weiss temperature is −131 K for these classical spins.", "The remaining notes are on the crystal's structure and ground state.", "The crystal lies 25 meV per atom above another structure of this formula, one from our own calculations in space group R-3.", "The magnetic order is undecided, since the lowest states are too close to rank with confidence.", "A distortion to a lower symmetry strains the crystal by up to 1.2% and shifts atoms by up to 0.01 Å, which is averaged out in the structure that is given.", "Without a U, the gap in r²SCAN of a compound with moments on an open d shell can be several times too narrow."]}, "run_times": {"this_property": ["r²SCAN single point, 3 runs (16 atoms, 64 k-points, spin-polarised): 33 to 43 s each on 4 vCPUs (Intel Xeon), summing to 1.9 min.", "r²SCAN single point, 4 runs (32 atoms, 36 k-points, spin-polarised): 18 to 38 s each on 16 vCPUs, summing to 1.8 min.", "r²SCAN single point, 2 runs (32 atoms, 32 k-points, spin-polarised): 30 to 33 s each on 16 vCPUs (Intel Xeon).", "r²SCAN single point (16 atoms, 64 k-points, spin-polarised): 59 s on 4 vCPUs (Intel Xeon).", "UppASD, classical Heisenberg Monte Carlo temperature scan with the model's ground state (1 spin and 6 couplings per cell, supercells of some thousands of spins): 32 s on 16 vCPUs (AMD EPYC).", "Together these used 66 vCPU-minutes."]}}